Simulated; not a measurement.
{"formula": "La5Sc4Si4", "space_group": "I4/m", "property": "altermagnetism and spin splitting", "method": {"name": "r²SCAN", "program": "dft", "known_error": "Its classing of a given order agreed with a second analysis for all 137 antiferromagnets in our tests, so it is as sure as the calculated order and structure."}, "notes": ["In the calculated order, spins are opposed in half of the Sc–Sc pairs at 3.21 Å and in all at 3.37 Å. The real crystal's pattern can be another.", "The remaining notes are on the crystal's structure and ground state.", "r²SCAN can give a metal moments that are too large, or that the real one lacks, and can choose the wrong order."], "caution": "The crystal's structure or ground state is in some doubt; see the notes after the results.", "values": {"is_altermagnet": false, "largest_spin_moment_within_a_sphere_μB": 0.23}, "structure": {"cell": {"a": 12.684, "c": 4.301}, "sites": [["La", "2a", 0, 0, 0], ["La", "8h", 0.2974, 0.3659, 0], ["Sc", "8h", 0.1014, 0.586, 0], ["Si", "8h", 0.0553, 0.2546, 0]], "relaxed_in": "r²SCAN", "starting_structure": "a calculated one from the Alexandria database"}, "ground_state": {"method": "r²SCAN", "program": "dft", "energy_above_hull_meV_per_atom": 60, "magnetic_order": "antiferromagnetic", "kind_of_order_is_decided_in_this_method": false}, "notes_on_the_results": {"notes": ["It isn't an altermagnet, since an inversion takes one spin's atoms to the other's, which makes the two spins' bands the same at every k-point. None of the orders that were searched is one.", "The remaining notes are on the crystal's structure and ground state.", "The magnetic order is undecided, since the lowest states are too close to rank with confidence.", "In its magnetic order, a distortion strains the crystal by up to 0.8% and shifts atoms by up to 0.02 Å, which is averaged out in the structure that is given."]}}